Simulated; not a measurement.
{"formula": "Sr3CaAs2N", "space_group": "Immm", "property": "orbital make-up of the electronic states", "method": {"name": "r²SCAN+rVV10, with Löwdin's projections of the states", "program": "our DFT code", "known_error": "In our tests on 61 crystals, our DFT code and VASP agreed within 0.05 eV on a centre and 1 point on a share nine times in ten, but another choice of orbitals often changes a share by 10 to 60% of itself, and typically moves a centre by 0.1 eV, or by 0.3 for an early metal's d and 0.7 for a metal's p."}, "notes": ["Our DFT code projects the states on free atoms' orbitals, made orthogonal by Löwdin's method, and our own script averages over energy, so counts and shares are approximate.", "A shell's centre is the mean energy of the middle 80% of its filled states, over all its element's atoms, and its marks are the means around their 10% and 90% points. Its count includes its share of the bonds, so a formally empty shell has one too.", "What a shell has below the lowest energy that is counted, as in the 2s bands of N, O and F, is left out, so its count can be short.", "Energies are from the Fermi level, and states are counted down to −12 eV, or −17 for As 4s. A shell may have gaps between its marks, so its centre is a mean and needn't be a level. Weight in a distant band can pull a mark far out, and the centre too.", "Densities of states are of both spins, and are converged to about 5%, except beside narrow peaks and in dips. Those at the Fermi level are averaged over about 0.1 eV, so beside a steep edge they take in its tail.", "The rest of the states lies in shells that aren't named, such as most elements' outer s, or in no orbital, as between the atoms. Most metals' empty p shells aren't projected on, so their neighbours' counts and shares take in part of that weight.", "The empty d shells of Sr and Ca are projected on for the shares, and not for the counts.", "The d shells of Sr and Ca are wide enough to take in part of the neighbours' states, so their weight at the Fermi level can be too high."], "caution": "The crystal's structure or ground state is in some doubt; see the notes after the results.", "values": {"filled_shells": {"As 4s": {"electrons_per_atom": 1.8, "centre_eV": -8.99, "lower_mark_eV": -9.2, "upper_mark_eV": -8.9}, "As 4p": {"electrons_per_atom": 4.8, "centre_eV": -0.84, "lower_mark_eV": -1.9, "upper_mark_eV": -0.3}, "N 2p": {"electrons_per_atom": 4.7, "centre_eV": -1.25, "lower_mark_eV": -2.2, "upper_mark_eV": -0.5}}, "states_at_the_fermi_level_per_eV_per_atom": 0.39, "mean_states_per_eV_per_atom_in_ranges_from_the_fermi_level": {"−1.5 to 0 eV": 1.17, "−0.3 to 0 eV": 0.68, "0 to 0.3 eV": 0.28, "0 to 1.5 eV": 0.095}, "shares_at_the_fermi_level_percent": {"As 4p": 59, "N 2p": 22, "Sr 4d": 13, "Ca 3d": 3, "the rest": 4}, "states_at_the_fermi_level_per_eV_per_atom_of_its_element": {"Sr 4d": 0.12, "Ca 3d": 0.072, "As 4s": 0.004, "As 4p": 0.8, "N 2p": 0.59}}, "structure": {"cell": {"a": 4.743, "b": 4.82, "c": 16.135}, "sites": [["Sr", "2a", 0, 0, 0], ["Sr", "4j", 0.5, 0, 0.3307], ["Ca", "2c", 0.5, 0.5, 0], ["As", "4j", 0.5, 0, 0.1348], ["N", "2d", 0.5, 0, 0.5]], "relaxed_in": "r²SCAN+rVV10", "starting_structure": "a calculated one from the Alexandria database"}, "ground_state": {"method": "r²SCAN+rVV10", "program": "our DFT code", "energy_above_hull_meV_per_atom": 52, "magnetic_order": "antiferromagnetic", "kind_of_order_is_decided_in_this_method": false}, "notes_on_the_results": {"notes": ["Within 1.5 eV of the Fermi level the density of states, per eV and atom and averaged over about 0.1 eV, is highest (2.40) at −0.70 eV. It stays above half of that from −1.03 to −0.43 eV. Within 1.5 eV of the Fermi level it is lowest (0.000) at the upper end of that range.", "The remaining notes are on the crystal's structure and ground state.", "The magnetic order is undecided, since the lowest states are too close to rank with confidence. Only some starts reach its moments, and DFT often gives such a metal moments that the real one lacks, so this one's may not be real."]}, "run_times": {"this_property": ["Our DFT code, r²SCAN+rVV10 single point with density of states, 2 runs (14 atoms, 192 k-points, 784-point k-mesh for the density of states, spin-polarised): 2.1 to 2.2 min each on 16 vCPUs (AMD EPYC).", "Of these, the runs added for the analysis of the shells (methods run: r²SCAN+rVV10) used 35 vCPU-minutes.", "Of these, the runs added for the analysis of the Fermi level (methods run: r²SCAN+rVV10) used 34 vCPU-minutes.", "A calculation may also rest on runs that weren't added for it."]}}